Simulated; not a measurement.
{"formula": "C7H8Cl2O4", "space_group": "C2", "property": "orbital make-up of the electronic states", "method": {"name": "r²SCAN+rVV10, with Löwdin's projections of the states", "program": "our DFT code", "known_error": "In our tests on 61 crystals, our DFT code and VASP agreed within 0.05 eV on a centre and 1 point on a share nine times in ten, but another choice of orbitals often changes a share by 10 to 60% of itself, and typically moves a centre by 0.1 eV, or by 0.3 for an early metal's d and 0.7 for a metal's p."}, "notes": ["Our DFT code projects the states on free atoms' orbitals, made orthogonal by Löwdin's method, and our own script averages over energy, so counts and shares are approximate.", "A shell's centre is the mean energy of the middle 80% of its filled states, over all its element's atoms, and its marks are the means around their 10% and 90% points. Its count includes its share of the bonds, so a formally empty shell has one too.", "Energies are from the valence-band top, and states are counted down to −12 eV. A shell may have gaps between its marks, so its centre is a mean and needn't be a level. Weight in a distant band can pull a mark far out, and the centre too.", "The shares of the highest filled and the lowest empty state are means over any states that are degenerate with them. Those within 0.3 eV can differ, since a flatter band nearby can outweigh that state.", "The rest of the states lies in shells that aren't named, such as most elements' outer s, or in no orbital, as between the atoms.", "The remaining notes are on the crystal's structure and ground state.", "In a crystal of molecules, the gap in r²SCAN+rVV10 was typically 35 to 45% narrower than by G₀W₀ in our tests."], "caution": "Some of these results are doubtful; see the notes after them.", "values": {"filled_shells": {"C 2p": {"electrons_per_atom": 2.5, "centre_eV": -4.96, "lower_mark_eV": -9.4, "upper_mark_eV": -1.9}, "H 1s": {"electrons_per_atom": 0.7, "centre_eV": -4.71, "lower_mark_eV": -10.6, "upper_mark_eV": -2.2}, "O 2p": {"electrons_per_atom": 4.5, "centre_eV": -3.71, "lower_mark_eV": -7.9, "upper_mark_eV": -0.5}, "Cl 3p": {"electrons_per_atom": 5.1, "centre_eV": -2.23, "lower_mark_eV": -6.2, "upper_mark_eV": -1.0}}, "shares_within_0.3_eV_of_the_valence_band_top_percent": {"O 2p": 58, "C 2p": 23, "Cl 3p": 10, "H 1s": 4, "the rest": 5}, "shares_within_0.3_eV_of_the_conduction_band_bottom_percent": {"C 2p": 54, "O 2p": 30, "Cl 3p": 5, "H 1s": 4, "the rest": 7}, "shares_of_the_highest_filled_state_percent": {"O 2p": 58, "C 2p": 24, "Cl 3p": 9, "H 1s": 4, "the rest": 5}, "shares_of_the_lowest_empty_state_percent": {"C 2p": 53, "O 2p": 30, "H 1s": 6, "Cl 3p": 5, "the rest": 6}}, "structure": {"cell": {"a": 14.15, "b": 8.874, "c": 9.613, "beta": 130.43}, "sites": [["C", "2a", 0, 0, 0], ["C", "2b", 0, 0.303, 0.5], ["C", "4c", 0.005, 0.0556, 0.4243], ["C", "4c", 0.0152, 0.7522, 0.093], ["C", "4c", 0.0966, 0.7045, 0.9269], ["C", "4c", 0.1038, 0.0937, 0.0395], ["C", "4c", 0.1146, 0.3975, 0.5844], ["C", "4c", 0.1351, 0.0074, 0.5053], ["H", "4c", 0.0603, 0.9787, 0.6883], ["H", "4c", 0.0668, 0.172, 0.9272], ["H", "4c", 0.0906, 0.6749, 0.1921], ["H", "4c", 0.1027, 0.4627, 0.4778], ["H", "4c", 0.1279, 0.475, 0.6838], ["H", "4c", 0.1469, 0.1585, 0.164], ["H", "4c", 0.1735, 0.0229, 0.0566], ["H", "4c", 0.1965, 0.3269, 0.6511], ["O", "4c", 0.0228, 0.204, 0.638], ["O", "4c", 0.0515, 0.9003, 0.1535], ["O", "4c", 0.1529, 0.7778, 0.8997], ["O", "4c", 0.2167, 0.0835, 0.5404], ["Cl", "4c", 0.1341, 0.51, 0.9928], ["Cl", "4c", 0.1544, 0.8089, 0.5506]], "relaxed_in": "r²SCAN+rVV10", "starting_structure": "a measured one from the Crystallography Open Database"}, "ground_state": {"method": "r²SCAN+rVV10", "program": "our DFT code", "energy_above_hull_meV_per_atom": 270, "magnetic_order": "none"}, "notes_on_the_results": {"notes": ["What a shell has below the lowest energy that is counted, as in the 2s bands of N, O and F, is left out, so its count can be short. That limit may run through a band here, so the marks and centres of H 1s may depend on it."]}, "run_times": {"this_property": ["Our DFT code, r²SCAN+rVV10 single point with density of states (42 atoms, 4×4×4 k-mesh, 9×9×9 k-mesh for the density of states): 2.7 min on 16 vCPUs (AMD EPYC)."]}}